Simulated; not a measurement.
{"formula": "IrPd4Al5", "space_group": "P4/mmm", "property": "optical response and colour of a metal", "method": {"name": "r²SCAN", "program": "dft", "known_error": "In our tests on 21 metals, its reflectance near 633 nm missed the measured one by 4 percentage points in the median, but by 19 to 28 in copper, TiN and AuAl₂, and in an earlier test by 38 in VN."}, "notes": ["The spectrum is that of independent particles, without local fields or spin–orbit coupling. The free electrons' damping isn't calculated, but taken as 0.1 eV. The transitions between bands are smeared by 0.1 eV, and their lifetimes, which would smooth peaks and dips, are left out.", "A reflectance is a flat surface's at normal incidence, and the colour is that of its mirror reflection in daylight. They and ε are means over polarisations. The film is free-standing and has that mean ε, and the sunlight is AM1.5G. The sphere is far smaller than the wavelength, and a value for a range is a mean over photon energy. The dip is the lowest clear local minimum from 390 to 750 nm, and its place is only rough.", "The lowest plasmon is taken as the first energy at which ε₁ rises through zero with an ε₂ under 2, or under 5 if that zero is sharp. The strongest peak of energy loss can lie far higher. Over 8 eV ε₁ often grazes zero, so the plasmon can be many eV wide, and another zero could have counted. Its energy hasn't been tested against measurement."], "values": {"unscreened_plasma_energy_of_free_electrons_eV": 6.54, "least_unscreened_plasma_energy_over_polarisations_eV": 6.31, "polarisation_of_plasmon_and_onset": "none, as they are those of the mean ε", "lowest_plasmon_eV": 19.2, "interband_onset_eV": null, "reflectance_percent": {"450 nm": 28, "550 nm": 43, "633 nm": 62, "650 nm": 66}, "permittivity_at_633_nm": {"ε1": -6.0, "ε2": 5.2}, "dip_in_reflectance": {"wavelength_nm": 480, "reflectance_percent": 25}, "interband_ε2": {"0.5 eV": 76, "0.75 eV": 24, "1 eV": 11, "1.25 eV": 11, "1.5 eV": 6.0, "2 eV": 4.7, "3 eV": 8.5, "5 eV": 5.8}, "plasmonic_quality_−ε1/ε2_at_633_nm": 1.1, "colour_CIELAB": {"L*": 73, "a*": 12, "b*": 21, "C*": 25}, "sunlight_absorbed_by_an_opaque_piece_percent": 32, "daylight_through_a_10_nm_film_percent": 59, "width_of_hyperbolic_range_eV": 0.0, "absorption_of_a_small_sphere_in_water_um2_per_um3": {"400 to 700 nm": 29, "700 to 1350 nm": 3.9}, "mean_interband_ε2_from_800_to_2500_nm": 21}, "structure": {"cell": {"a": 2.993, "c": 15.667}, "sites": [["Ir", "1a", 0, 0, 0], ["Pd", "2g", 0, 0, 0.1981], ["Pd", "2g", 0, 0, 0.4001], ["Al", "1d", 0.5, 0.5, 0.5], ["Al", "2h", 0.5, 0.5, 0.0976], ["Al", "2h", 0.5, 0.5, 0.2994]], "relaxed_in": "r²SCAN", "starting_structure": "a calculated one from the Alexandria database"}, "ground_state": {"method": "r²SCAN", "program": "dft", "energy_above_hull_meV_per_atom": 34, "magnetic_order": "none"}, "notes_on_the_results": {"notes": ["The free electrons' plasma energy is 6.54 eV (6.6 across c and 6.3 along c). The mean ε₁ first rises through zero at 2.43 eV, but with an ε₂ of 4.7 that is too damped to count as a plasmon. With such a loss a zero counts only if its width is under a fifth of its energy, and this one's width is 0.74 eV. The lowest zero that is sharp, or has little loss, is the plasmon at 19.20 eV. By axis, the lowest plasmons are: none under 8 eV (a zero at 2.34 eV is too damped) across c and 2.52 eV along c.", "Up to 8 eV, the mean ε₂ of the transitions between bands has a local peak of 10 at 3.8 eV. It is already over 1 at 0.3 eV, the lowest energy that is looked at, so no onset is given. A clear window, in which it stays under 1 just above the plasmon, is looked for only where the plasmon lies under 5 eV.", "At 633 nm, by axis, ε is −4.4 + 5.2i across c and −9.1 + 5.3i along c. Depending on the polarisation, it reflects 56% across c and 74% along c, a contrast of 18 points.", "Between 0.5 and 5 eV, a small sphere of it in water absorbs with its most prominent peak at 2.29 eV, where its cross-section for each volume is 42 μm² per μm³ and ε is −4.0 + 4.4i for the polarisation that absorbs most. By 5 eV that cross-section has risen further, to 59. The sphere's plasmon needs ε₁ near −3.5 and a small ε₂.", "From 3.82 eV to 4.13 eV, ε₁ is negative for one polarisation and positive for another, and that is the widest of several such stretches. But to count as hyperbolic it has to be larger in size than ε₂ in both, and no such range is 0.05 eV wide. Within that stretch it comes nearest at 3.98 eV, where ε is 1.0 + 10i across c and −0.89 + 9.4i along c."]}, "run_times": {"this_property": ["r²SCAN single point with independent-particle optics (10 atoms, 400 k-points, 123 bands, k·p interpolation between the k-points): 1.7 min on 4 vCPUs (AMD EPYC)."]}}